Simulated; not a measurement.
{"formula": "K3Cr2P3S12", "space_group": "P2_1/c", "property": "magnetic ordering temperature, exchange couplings and magnons", "method": {"name": "r²SCAN+rVV10 fit to collinear orders' energies, with a classical Monte Carlo", "program": "The DFT code and UppASD 6.0.2", "known_error": "On insulators in our tests, it came within a quarter of the measured ordering temperature for 8 of 17, and was mostly too high."}, "notes": ["The couplings are from the energies of collinear orders, with the relaxed crystal held. 10 runs were made, in cells of up to 160 atoms. The k-meshes have 4 to 6 points.", "The Curie–Weiss temperature is much rougher than an ordering temperature, and can have the wrong sign where couplings compete.", "A coupling's neighbours are the number of such pairs that an atom of its first site has, on average.", "With the same couplings, quantum spins S would have mean-field and Curie–Weiss temperatures (S + 1)/S times as large as these classical ones.", "For Cr, Mn, Fe and Ni, r²SCAN's couplings are about 1.2 to 2.2 times too strong (judging by Alaei et al., arXiv:2504.15764). Classical spins order too low, which partly hides that in the temperature.", "An element's sites are numbered as they come in the structure.", "The remaining notes are on the crystal's structure and ground state.", "Without a U, the gap in r²SCAN+rVV10 of a compound with moments on an open d shell can be several times too narrow.", "r²SCAN+rVV10 can choose the wrong magnetic order, or give one to a crystal that really has none."], "caution": "Some of these results are doubtful; see the notes after them.", "structure": {"cell": {"a": 9.711, "b": 11.987, "c": 19.288, "beta": 113.69}, "sites": [["K", "4e", 0.1938, 0.1324, 0.1998], ["K", "4e", 0.2786, 0.0723, 0.5455], ["K", "4e", 0.2996, 0.0742, 0.8813], ["Cr", "4e", 0.2394, 0.7249, 0.7911], ["Cr", "4e", 0.2261, 0.7169, 0.6028], ["P", "4e", 0.0268, 0.1801, 0.3522], ["P", "4e", 0.2471, 0.7444, 0.4491], ["P", "4e", 0.4867, 0.6216, 0.7468], ["S", "4e", 0.0621, 0.6553, 0.6667], ["S", "4e", 0.0571, 0.6262, 0.0719], ["S", "4e", 0.0845, 0.6117, 0.2527], ["S", "4e", 0.1156, 0.6492, 0.8669], ["S", "4e", 0.1202, 0.6299, 0.477], ["S", "4e", 0.2476, 0.1714, 0.3877], ["S", "4e", 0.2915, 0.1142, 0.7114], ["S", "4e", 0.3918, 0.6797, 0.4061], ["S", "4e", 0.3827, 0.553, 0.6405], ["S", "4e", 0.3741, 0.684, 0.0507], ["S", "4e", 0.3973, 0.7147, 0.2272], ["S", "4e", 0.3935, 0.5593, 0.8171]], "relaxed_in": "r²SCAN+rVV10", "starting_structure": "a measured one from the Crystallography Open Database"}, "values": {"neel_temperature_K": null, "mean_field_temperature_K": 44, "curie_weiss_temperature_K": 21, "model_keeps_the_order": true, "magnon_bandwidth_meV": 13, "fastest_magnon_speed_km_per_s": 2.5, "mean_spins_with_what_they_induce_μB": {"Cr1": 3.0, "Cr2": 3.0}, "chief_couplings": [{"pair": "Cr1–Cr2", "distance_Å": 3.58, "neighbours": 1, "spins": "parallel", "J_meV": 8.3}, {"pair": "Cr1–Cr2", "distance_Å": 6.1, "neighbours": 1, "spins": "opposed", "J_meV": -3.0}, {"pair": "Cr1–Cr2", "distance_Å": 7.57, "neighbours": 1, "spins": "parallel", "J_meV": 0.1}]}, "ground_state": {"method": "r²SCAN+rVV10", "program": "dft", "energy_above_hull_meV_per_atom": 0, "magnetic_order": "antiferromagnetic"}, "notes_on_the_results": {"notes": ["They are fitted to E = −Σ J e·e over pairs of unit vectors, so a positive J favours parallel spins. There are 5 couplings, out to 7.6 Å, which take in those of longer bonds. Of the couplings, 2 are too small to tell from none, and taken as none. The fit misses the energies by 0.08 meV per spin, where those energies span 11 meV per spin.", "All of one atom's couplings add up to: Cr1 +11.4, Cr2 +11.4 meV. In such a sum each counts as positive where it favours this order. In the model, parallel spins lie 3.0 meV per spin above this order, with the structure held.", "In the model this order is stable against every small turn, so no spiral, canting or other order lies lower.", "In a classical Monte Carlo (UppASD) it orders at 4.0 K, against 44 K in mean field. Its couplings of over a twentieth of the strongest join the spins only into chains. The Monte Carlo's figure then rests on what little holds the order together, and on the shape of the sample that was simulated, so it isn't given as a value. Whether and where the real crystal orders would also depend on quantum fluctuations and on the anisotropy, which is left out.", "The magnons are from linear spin-wave theory without anisotropy. The long waves' speed in the slowest direction couldn't be settled."]}, "run_times": {"this_property": ["r²SCAN+rVV10 single point, 10 runs (spin-polarised): from 50 s (80 atoms, 6 k-points) to 2.4 min (160 atoms, 4 k-points) on 16 vCPUs (Intel Xeon), summing to 14 min.", "UppASD, classical Heisenberg Monte Carlo temperature scan with the model's ground state and spin waves (8 spins and 12 couplings per cell, supercells of some thousands of spins): 34 s on 16 vCPUs (Intel Xeon).", "Together these used 4.0 vCPU-hours."]}}